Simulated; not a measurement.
{"step": "CH2NH* → CH2* + NH*", "face": "IrAl(110)", "about": "Part of a network of reactions for the thermal atomic layer deposition of IrAl on itself. The slab was cut from the crystal at rev-vdW-DF2's lattice (a = 3.006 Å), and is 6.5 Å thick, with its lowest 50% of atoms held and Al and Ir outermost. In rev-vdW-DF2 it had the lowest surface energy, by only 1 to 3%, of 8 endings of 5 low-index faces that aren't polar, each in its smallest cell, at chemical potentials midway between those of the film's equilibria with its two neighbouring solids. In rev-vdW-DF2's tests of this slab with Cl, CO and an adatom, a finer k-mesh than the energies' moved an energy of adsorption by up to 0.04 eV (2.2%), a wider cell (where the site was the same) by 0.02 eV (1.0%), and more held layers by 0.08 eV (4.1%), where the percentages are of those energies' mean size.", "method": "Plane-wave PAW DFT in our DFT code. rev-vdW-DF2 made the structures and vibrations, from starts that learned potentials proposed, and r²SCAN+rVV10, optB88-vdW and RPBE are single points on those structures. optB88-vdW is close kin to rev-vdW-DF2, so their agreement shows little, and RPBE has no dispersion, so it binds large fragments too weakly. A star marks what is adsorbed. Each fragment is alone in its cell on a clean face, where a film that grows is crowded and rough. Energies are electronic, with no zero-point energy unless they say so. The slab is Al32Ir32, with its lowest 32 atoms held, in a cell of 1.02 nm² by 22.5 Å, with a dipole correction. Its k-mesh is 2×2 shifted for structures and 3×3 for energies, which are extrapolated from a Gaussian smearing of 0.2 eV. Each energy had a search for lower electronic states. rev-vdW-DF2's also tested for a magnet, and the other methods have spin only where it found one. Wavenumbers are with the slab held still, so by the reduced mass the stretch of a bond to one of its atoms is too low, by up to about half where that atom is much the lighter. Reactants and products are each at their lowest found, and apart, from runs that aren't among those timed here. Free molecules and solids were relaxed in rev-vdW-DF2 too, in cells and meshes of their own, and each method has one cutoff for them and the slab. Atoms count as bonded within 1.22 times the sum of their covalent radii plus 0.1 Å, and hollows of different stacking aren't told apart.", "search": "The learned potential PET-MAD began 18 scans and 40 guesses with the bonds half made, and refined the lowest, which it also tried at 24 other places. Another learned potential climbed from 32 copies of the lowest tops. DFT tried 1 of the lowest paths, and a lower one may exist. Moves between sites and conformers are taken to be faster than the step. One calculator jumped between all these structures, which is the likely cause of any warning on its trajectory's energy.", "known_errors": ["Against 15 barriers of small molecules on Ru, Rh, Ir and NiAl, derived from measurements (three are those of functionals that match molecular beams, one of them RPBE), the mean absolute error was 0.41 eV (46% of the mean size) in rev-vdW-DF2, 0.50 (55%) in r²SCAN+rVV10, 0.35 (39%) in optB88-vdW and 0.16 (18%) in RPBE. On average rev-vdW-DF2 put the 7 from the gas 0.56 eV (77%) too low, the 5 splittings on the surface 0.29 eV (31%) too low and the 3 recombinations 0.28 eV (22%) too high. In rev-vdW-DF2, 29 differences between them of over 0.2 eV (0.87 on average) were 58% off, and 86% had the right sign. So rev-vdW-DF2 missed our pass mark (0.2 eV and 25%, with differences under 50% off and 85% right in sign). RPBE met it. Trends between faces are barely tested. No measured case had a halogen, a precursor or a large ligand, or was on Mo or a silicide.", "A random 162 steps were searched again on PET-MAD alone, about three times as hard and from another seed. In rev-vdW-DF2 its top was over 0.1 eV lower (about 14% of a typical barrier) in 24, and that much higher in 11. Only 10 of the lower ones were converged saddles that lead to the products, and those were at most 0.5 eV lower.", "As a test of the program alone, VASP made r²SCAN+rVV10 single points on the same structures for 1099 steps of smaller fragments without spin. Its barriers differed from our DFT code's by a mean 0.004 eV (0.6% of their mean size), and by at most 0.03."], "outcome": "The top is a saddle that was converged on DFT's forces, with a negative curvature along its mode. DFT relaxations from its two sides gave the structures before and after it. Those could stop at 0.05 eV/Å, so either may be a shelf and no true minimum.", "top_above_the_reactants_eV": {"rev-vdW-DF2": 0.97, "r²SCAN+rVV10": 0.97, "optB88-vdW": 0.91, "RPBE": 1.02, "range": "0.11 eV, 11% of their mean size (0.06 eV without RPBE)"}, "top_above_the_free_molecule_eV": {"rev-vdW-DF2": -0.7, "r²SCAN+rVV10": -0.9, "optB88-vdW": -0.68, "RPBE": 0.18, "range": "1.08 eV, 176% of their mean size (0.22 eV without RPBE)", "signs": "differ, but only by RPBE's"}, "reaction_energy_eV": {"rev-vdW-DF2": 0.13, "r²SCAN+rVV10": 0.05, "optB88-vdW": 0.12, "RPBE": 0.17, "range": "0.12 eV, 102% of their mean size (0.08 eV without RPBE)", "signs": "agree"}, "rates": {"about": "By transition-state theory, at kT/h over the highest in free energy of the top and the two sides, with no tunnelling, diffusion or count of equivalent paths. Where two fragments meet, a constant is per site, and is to be multiplied by both coverages. The adsorbate's atoms vibrate harmonically on a rigid slab, with imaginary modes and those under 50 cm⁻¹ raised to that, which understates the entropy of what is loosely bound.", "°C": [200, 300, 400], "forward": {"rev-vdW-DF2_zero_point_change_to_the_top_eV": -0.1, "rev-vdW-DF2_prefactor_over_the_top_at_300_°C_per_s": "1.4e+13", "log10_rate_constant_per_s": {"rev-vdW-DF2": [3.9, 5.6, 6.8], "r²SCAN+rVV10": [3.8, 5.5, 6.7], "optB88-vdW": [4.4, 6.0, 7.2], "RPBE": [3.4, 5.1, 6.4], "range": [1.0, 0.9, 0.8], "range_without_RPBE": [0.6, 0.5, 0.5]}}, "backward": {"rev-vdW-DF2_zero_point_change_to_the_top_eV": 0.01, "rev-vdW-DF2_prefactor_over_the_top_at_300_°C_per_s": "7.9e+12", "log10_rate_constant_per_s": {"rev-vdW-DF2": [3.9, 5.5, 6.6], "r²SCAN+rVV10": [2.9, 4.7, 5.9], "optB88-vdW": [4.3, 5.8, 6.9], "RPBE": [3.8, 5.4, 6.5], "range": [1.4, 1.1, 1.0], "range_without_RPBE": [1.4, 1.1, 1.0]}}, "from_the_gas": {"about": "Of an ideal gas that is trapped at every collision, and then either leaves or takes this step, on 15 sites a nm².", "collisions_per_site_and_s_at_10_Pa": [15000.0, 14000.0, 13000.0], "log10_chance_per_collision": {"rev-vdW-DF2": [0.0, 0.0, -0.1], "r²SCAN+rVV10": [0.0, 0.0, 0.0], "optB88-vdW": [0.0, 0.0, -0.1], "RPBE": [-6.7, -6.3, -6.0], "range": [6.7, 6.3, 6.0], "range_without_RPBE": [0.0, 0.0, 0.1]}}}, "in_rev-vdW-DF2": {"apart": {"CH2NH*": "C to 1 Ir; N to 1 Al and 1 Ir", "CH2*": "C to 1 Al and 2 Ir; H to 1 Al", "NH*": "N to 2 Al and 1 Ir"}, "along_the_path": {"before": {"eV_against_the_top_on_the_structures_mesh": -0.58, "parting_C1–N4_Å": 1.5, "bonded": "C to 1 Ir; N to 2 Al"}, "top": {"eV_against_the_top_on_the_structures_mesh": 0.0, "parting_C1–N4_Å": 2.17, "bonded": "C to 1 Ir; N to 2 Al and 1 Ir"}, "after": {"eV_against_the_top_on_the_structures_mesh": -0.25, "parting_C1–N4_Å": 3.21, "bonded": "C to 1 Ir; N to 2 Al and 1 Ir"}}, "at_the_top": {"bonds_to_the_slab_Å": {"C1–Ir(s)": [1.96], "N4–Al(s)": [1.97, 1.97], "N4–Ir(s)": [2.24]}, "own_bonds_Å": {"C1–H2": 1.1, "C1–H3": 1.1, "N4–H5": 1.02}, "bader_charge_e": -1.26, "bader_charges_e": {"C1": -0.17, "H2": 0.04, "H3": 0.04, "N4": -1.54, "H5": 0.37}, "work_function_eV": {"clean": 5.22, "with_it": 4.63}, "d_band_centre_of_the_bonded_atoms_when_clean_eV": -1.69, "largest_move_of_a_slab_atom_Å": 0.17, "wavenumbers_cm-1": "285i 188 259 344 463 621 651 761 798 811 992 1382 2957 3035 3395", "structure_Å": "C1 0.00 0.00 1.67; H2 0.45 0.79 2.29; H3 -0.59 -0.69 2.29; N4 -1.74 1.21 1.19; H5 -2.12 1.48 2.11; Ir(s) 0.59 -0.42 -0.15; Al(s) -0.42 2.13 0.05; Al(s) -2.16 -0.33 0.05; Ir(s) -3.11 2.19 -0.28"}}, "notes": ["No barrier was sought between the gas and its adsorbed state."], "run_times": ["a search for a fragment's poses with the learned potential PET-MAD (69 atoms): 126 s on 16 vCPUs (Intel Xeon).", "a search for a step's saddles with the learned potential PET-MAD (69 atoms): 715 s on 16 vCPUs (Intel Xeon).", "rev-vdW-DF2 search for a saddle and its ends in our DFT code, with the learned potential PET-MAD choosing the steps (69 atoms): 193 s on 16 vCPUs (AMD EPYC).", "rev-vdW-DF2 relaxation of a slab in our DFT code (64 atoms): 18 s on 16 vCPUs (AMD EPYC).", "rev-vdW-DF2 single point on a slab in our DFT code, with a search for lower electronic states, 3 runs (64 to 69 atoms): 18 to 269 s each on 16 vCPUs (AMD EPYC, Intel Xeon).", "r²SCAN+rVV10 single point on a slab in our DFT code, with a search for lower electronic states, 2 runs (64 to 69 atoms): 67 to 106 s each on 16 vCPUs (AMD EPYC).", "optB88-vdW single point on a slab in our DFT code, with a search for lower electronic states, 2 runs (64 to 69 atoms): 24 to 36 s each on 16 vCPUs (AMD EPYC).", "RPBE single point on a slab in our DFT code, with a search for lower electronic states, 2 runs (64 to 69 atoms): 18 to 111 s each on 16 vCPUs (AMD EPYC, Intel Xeon).", "searches for saddles and their ends with a learned potential, and not DFT (69 atoms): 6 s on one shared H100.", "rev-vdW-DF2 force constants of an adsorbate by finite differences in our DFT code (69 atoms): 452 s on 16 vCPUs (Intel Xeon)."]}